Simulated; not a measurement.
{"formula": "SrMg", "space_group": "Cmcm", "property": "electric field gradients and quadrupole couplings", "method": {"name": "r²SCAN", "program": "dft", "known_error": "In our tests on 74 crystals, 83 quadrupole couplings of various elements lay typically 10% from the measured ones, and within 25% four times in five, though small ones can be far off."}, "notes": ["The gradients are for atoms at rest. Vzz is the tensor's principal value of largest size. A coupling is the size of eQVzz/h, for the isotope's tabulated quadrupole moment Q (Stone, IAEA, INDC(NDS)-0833, 2021)."], "caution": "Some of these results are doubtful; see the notes after them.", "values": {"sites": {"Sr": {"Vzz_1e21_V_per_m2": -0.43, "asymmetry": 0.46, "isotope": "87Sr", "quadrupole_coupling_size_MHz": 3.15, "highest_NQR_line_MHz": 0.516}, "Mg": {"Vzz_1e21_V_per_m2": 1.1, "asymmetry": 0.51, "Vzz_axis": "along a", "isotope": "25Mg", "quadrupole_coupling_size_MHz": 5.28, "highest_NQR_line_MHz": 1.52}}}, "structure": {"cell": {"a": 4.347, "b": 13.43, "c": 5.398}, "sites": [["Sr", "4c", 0, 0.1532, 0.25], ["Mg", "4c", 0, 0.4368, 0.25]], "relaxed_in": "r²SCAN", "starting_structure": "a calculated one from the Alexandria database"}, "ground_state": {"method": "r²SCAN", "program": "dft", "energy_above_hull_meV_per_atom": 78, "magnetic_order": "none"}, "notes_on_the_results": {"notes": ["At Sr, a coarser mesh of k-points may change the gradient by up to a quarter, or by 0.04 × 10²¹ V/m² where it is small.", "The remaining notes are on the crystal's structure and ground state.", "Another structure of this formula, in space group Pm-3m, lies 41 meV per atom below the crystal."]}, "run_times": {"this_property": ["r²SCAN single point with electric field gradients, 2 runs (4 atoms): 8 s (2,700 k-points) and 10 s (6,480 k-points) on 16 vCPUs (AMD EPYC)."]}}